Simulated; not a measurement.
{"formula": "S", "space_group": "R-3", "property": "formation and cohesive energy", "units": {"cohesive energy": "eV per atom"}, "notes": ["The measured volume is a single paper's, mostly at room temperature, and other papers' can differ from it by 1 or 2%.", "These energies are for 0 K, without zero-point motion, and without spin–orbit coupling unless their method names it.", "The starting structure is a measured one from the Crystallography Open Database, with 6 atoms in the primitive cell.", "A method without structure_from relaxed the crystal itself. Its time sums all of its runs on this crystal, with any search of magnetic orders. A method with structure_from starts from that ground state, whose runs its time leaves out, and so does one with relaxed_again_from, which then relaxes the crystal by its own method. Runs on elements and free atoms, which many crystals share, are mostly left out too. Machines differ, so like runs' times can differ severalfold. K-points are counted before symmetry."], "calculated": {"meta-GGAs": [{"method": "r²SCAN", "program": "our DFT code", "values": {"cohesive energy": 2.9}, "volume_above_measured_percent": 5.5, "vCPU_hours": 0.048, "longest_run": "Our DFT code, r²SCAN relaxation (6 atoms, 56 k-points, 10 steps): 7 s on 4 vCPUs (AMD EPYC)"}, {"method": "r²SCAN", "program": "VASP 6.6.1", "values": {"cohesive energy": 2.88}, "volume_above_measured_percent": 5.6}, {"method": "r²SCAN+rVV10", "program": "our DFT code", "values": {"cohesive energy": 3.04}, "volume_above_measured_percent": -4.1, "vCPU_hours": 0.051, "longest_run": "Our DFT code, r²SCAN+rVV10 single point with band energies (6 atoms, 112 k-points, bands at 79 k-points): 7 s on 4 vCPUs (Intel Xeon)"}]}}